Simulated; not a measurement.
{"material": "amorphous Zr₀.₇Si₀.₃O₂ on SiGe", "family": "amorphous insulators on silicon, germanium and other cubic channels", "design": {"channel": "SiGe", "host": "Zr", "guest": "Si", "share": 0.3, "nitrogen": 0}, "what": "one cell of amorphous Zr₀.₇Si₀.₃O₂", "formula": "Zr24O68Si10", "method": "Quenched from the melt with the learned potential PET-MAD, which also gave the vibrations, and relaxed with its cell in r²SCAN (our DFT code). The gap with vibrations is from one snapshot, so its difference from the gap at rest is noisy. A gap is at Γ. It passes over one filled level for every 20 anions, and up to as many empty ones that are spread over fewer than ten atoms. The optical permittivity is from r²SCAN in VASP.", "check_against_measurements": {"summary": "This method failed its check, against internal photoemission from one group on 12 channels and photoemission from seven groups on silicon. Between channels, a change in the insulator's conduction edge over the channel's valence edge was 0.68 eV off (root mean square), where 0.5 was allowed and predicting no change gives 0.70. A change of insulator was 0.69 eV off for electrons, against 0.64, and 0.87 for holes, against 0.92. Without silica, both were about twice as far off as predicting no change. Against internal photoemission, the conduction edges of insulators other than silica lay 0.5 eV too low on silicon, on average, and 0.5 eV too high on germanium. Barriers for holes were 0.7 eV too high on average, and Al₂O₃'s and HfO₂'s on silicon 0.9 to 2.3 eV too high. Nine of the alloy channels weren't compared, SiGe among them. The channel's gap, which the barrier for electrons subtracts, is unchecked, as are the density, the permittivity and the bonds.", "properties": {}}, "caveats": ["By our own rule, a cell is partly crystallised if its cations' strongest Bragg peak is over half a perfect crystal's. Glassy ones have 0.15 to 0.4 of it, and some lie between.", "The hybrid's gaps of these glasses can miss those of real films by about 2 eV either way. Silica's is 9.9 eV against a measured 8.9 (Afanas'ev and Stesmans, 2000)."], "quench_ps": 13.8, "partly_crystallised": false, "density_g_cm3": 4.268, "optical_permittivity_zz": 3.705, "gap_ev": {"r2scan": 4.266, "hse06": 5.399, "dielectric_dependent_pbe0": 6.365, "dielectric_dependent_pbe0_with_vibrations": 5.91}, "cations": {"Si": {"anions_around": 4.1, "median_bond_angstrom": 1.632}, "Zr": {"anions_around": 6.5, "median_bond_angstrom": 2.147}}, "largest_force_left_ev_angstrom": 0.046, "structure_from_learned_potential": {"lattice_angstrom": [[11.193, 0.0, 0.0], [0.0, 11.193, 0.0], [0.0, 0.0, 11.193]], "sites_fractional": [["O", 0.5917, 0.2191, 0.8996], ["Si", 0.5988, 0.5305, 0.3762], ["Zr", 0.4391, 0.2774, 0.9589], ["O", 0.9012, 0.7328, 0.6043], ["Si", 0.9787, 0.6539, 0.5098], ["O", 0.0909, 0.8768, 0.6781], ["O", 0.7335, 0.7144, 0.1515], ["Si", 0.818, 0.9501, 0.8957], ["O", 0.9675, 0.7276, 0.3871], ["O", 0.6706, 0.6446, 0.8805], ["Zr", 0.948, 0.0477, 0.2465], ["O", 0.2615, 0.7284, 0.2672], ["O", 0.5078, 0.4556, 0.0217], ["O", 0.7889, 0.0929, 0.8888], ["O", 0.0212, 0.9656, 0.4357], ["Zr", 0.5459, 0.797, 0.8792], ["O", 0.3368, 0.3351, 0.583], ["O", 0.9326, 0.5163, 0.4917], ["Zr", 0.7175, 0.1776, 0.0464], ["O", 0.8817, 0.8801, 0.7809], ["O", 0.6959, 0.8847, 0.931], ["Zr", 0.4237, 0.1009, 0.2062], ["O", 0.3577, 0.9429, 0.1233], ["O", 0.782, 0.3098, 0.7014], ["O", 0.4927, 0.8186, 0.5181], ["O", 0.6279, 0.2281, 0.3315], ["O", 0.0303, 0.202, 0.3251], ["O", 0.4687, 0.0581, 0.5269], ["O", 0.7618, 0.8821, 0.4804], ["O", 0.4891, 0.6191, 0.4132], ["Zr", 0.1827, 0.5787, 0.1848], ["Zr", 0.1998, 0.4685, 0.567], ["Zr", 0.5153, 0.6643, 0.6107], ["O", 0.5777, 0.488, 0.2342], ["O", 0.3353, 0.6028, 0.594], ["O", 0.3877, 0.2086, 0.3469], ["O", 0.1474, 0.5378, 0.0162], ["Zr", 0.1131, 0.8325, 0.3229], ["O", 0.1175, 0.6462, 0.5547], ["Zr", 0.6209, 0.9478, 0.5739], ["O", 0.9428, 0.4061, 0.1863], ["O", 0.0945, 0.3297, 0.5096], ["O", 0.1785, 0.9492, 0.9462], ["O", 0.5842, 0.829, 0.2929], ["O", 0.9506, 0.6946, 0.898], ["Zr", 0.5034, 0.2438, 0.4696], ["Si", 0.3936, 0.2877, 0.7071], ["O", 0.2618, 0.8481, 0.4732], ["O", 0.5158, 0.7136, 0.0289], ["Zr", 0.0632, 0.8454, 0.8514], ["Si", 0.3394, 0.9828, 0.4963], ["O", 0.9621, 0.3966, 0.943], ["Zr", 0.7996, 0.6841, 0.7538], ["Zr", 0.9171, 0.9378, 0.5928], ["O", 0.3469, 0.5084, 0.1982], ["Zr", 0.0532, 0.5304, 0.8644], ["O", 0.7624, 0.0171, 0.6665], ["O", 0.0519, 0.7156, 0.1678], ["Zr", 0.6452, 0.5898, 0.0475], ["Zr", 0.7506, 0.7821, 0.3263], ["O", 0.9247, 0.9104, 0.9899], ["O", 0.3331, 0.9399, 0.6575], ["O", 0.169, 0.7044, 0.8115], ["O", 0.5496, 0.0166, 0.74], ["Zr", 0.9001, 0.7464, 0.0836], ["Si", 0.4603, 0.4357, 0.1593], ["O", 0.242, 0.0877, 0.5051], ["O", 0.7489, 0.3552, 0.0535], ["Si", 0.7439, 0.199, 0.4126], ["O", 0.109, 0.9671, 0.2186], ["Zr", 0.2467, 0.7575, 0.6561], ["Si", 0.3053, 0.9898, 0.9993], ["O", 0.3321, 0.1353, 0.0207], ["Si", 0.8793, 0.4223, 0.0573], ["Zr", 0.788, 0.4438, 0.5924], ["Zr", 0.4215, 0.7883, 0.3415], ["O", 0.385, 0.9702, 0.3485], ["O", 0.8382, 0.5628, 0.0488], ["O", 0.4354, 0.2939, 0.1448], ["O", 0.8871, 0.5313, 0.7305], ["Zr", 0.6861, 0.1704, 0.7347], ["O", 0.8751, 0.875, 0.2273], ["O", 0.6692, 0.1588, 0.5341], ["Zr", 0.0819, 0.1456, 0.4946], ["O", 0.3743, 0.3708, 0.8227], ["O", 0.5975, 0.4207, 0.4715], ["O", 0.3993, 0.9508, 0.887], ["O", 0.8679, 0.1333, 0.1177], ["Si", 0.4061, 0.0194, 0.7549], ["O", 0.1301, 0.4941, 0.3357], ["O", 0.4233, 0.7352, 0.7527], ["O", 0.3537, 0.1551, 0.7656], ["O", 0.5804, 0.0988, 0.1252], ["O", 0.5309, 0.2664, 0.668], ["O", 0.8215, 0.0893, 0.3693], ["O", 0.8268, 0.3176, 0.4421], ["Zr", 0.9919, 0.3796, 0.355], ["O", 0.9804, 0.0996, 0.6275], ["O", 0.7209, 0.6071, 0.3832], ["O", 0.1442, 0.4601, 0.727], ["O", 0.6744, 0.5748, 0.6434], ["O", 0.6425, 0.7931, 0.696]]}, "structure_after_r2scan": {"lattice_angstrom": [[11.089, -0.219, -0.445], [-0.219, 11.127, 0.112], [-0.445, 0.112, 11.242]], "sites_fractional": [["O", 0.6182, 0.2402, 0.8865], ["Si", 0.5826, 0.5338, 0.3729], ["Zr", 0.4581, 0.2569, 0.966], ["O", 0.8958, 0.7337, 0.6056], ["Si", 0.9703, 0.6577, 0.5161], ["O", 0.0957, 0.8783, 0.6861], ["O", 0.7366, 0.6937, 0.163], ["Si", 0.8353, 0.9506, 0.8967], ["O", 0.955, 0.7339, 0.3926], ["O", 0.6705, 0.634, 0.8781], ["Zr", 0.9448, 0.0526, 0.2508], ["O", 0.2507, 0.7272, 0.2693], ["O", 0.5064, 0.4424, 0.0236], ["O", 0.7941, 0.0891, 0.8841], ["O", 0.0081, 0.9765, 0.4381], ["Zr", 0.5576, 0.7841, 0.8789], ["O", 0.3277, 0.3288, 0.5894], ["O", 0.9244, 0.5182, 0.4923], ["Zr", 0.7334, 0.1894, 0.0335], ["O", 0.886, 0.8847, 0.7805], ["O", 0.7264, 0.8645, 0.9427], ["Zr", 0.4319, 0.1184, 0.2194], ["O", 0.3973, 0.9266, 0.1399], ["O", 0.7921, 0.3152, 0.6831], ["O", 0.4819, 0.8252, 0.5043], ["O", 0.5854, 0.2027, 0.323], ["O", 0.0224, 0.2094, 0.3312], ["O", 0.4711, 0.0552, 0.5274], ["O", 0.757, 0.8867, 0.4792], ["O", 0.4793, 0.6241, 0.4043], ["Zr", 0.1608, 0.5705, 0.1919], ["Zr", 0.1951, 0.4699, 0.5689], ["Zr", 0.5076, 0.6685, 0.5994], ["O", 0.562, 0.4889, 0.2333], ["O", 0.3322, 0.6026, 0.5919], ["O", 0.3618, 0.2125, 0.3444], ["O", 0.1339, 0.5555, 0.0182], ["Zr", 0.1095, 0.8304, 0.3289], ["O", 0.1115, 0.6502, 0.5623], ["Zr", 0.6237, 0.9478, 0.573], ["O", 0.9878, 0.4387, 0.1844], ["O", 0.0761, 0.3275, 0.5208], ["O", 0.2074, 0.9126, 0.9617], ["O", 0.5897, 0.8321, 0.2837], ["O", 0.9483, 0.6946, 0.8931], ["Zr", 0.485, 0.2423, 0.4744], ["Si", 0.3993, 0.2829, 0.7122], ["O", 0.2428, 0.8513, 0.4812], ["O", 0.5249, 0.6984, 0.024], ["Zr", 0.0709, 0.8379, 0.8564], ["Si", 0.3373, 0.9765, 0.4993], ["O", 0.9555, 0.3958, 0.9438], ["Zr", 0.7976, 0.6821, 0.7545], ["Zr", 0.9195, 0.9417, 0.597], ["O", 0.3299, 0.5098, 0.1824], ["Zr", 0.0494, 0.5292, 0.8555], ["O", 0.7714, 0.0282, 0.6579], ["O", 0.0361, 0.7132, 0.1787], ["Zr", 0.651, 0.5719, 0.0476], ["Zr", 0.7546, 0.7809, 0.3269], ["O", 0.9514, 0.9163, 0.9893], ["O", 0.3417, 0.9351, 0.664], ["O", 0.1675, 0.6964, 0.8102], ["O", 0.5642, 0.0137, 0.744], ["Zr", 0.8901, 0.7548, 0.0808], ["Si", 0.4406, 0.4365, 0.1506], ["O", 0.2505, 0.088, 0.5143], ["O", 0.7672, 0.3632, 0.0816], ["Si", 0.7222, 0.1985, 0.3951], ["O", 0.1058, 0.9714, 0.2324], ["Zr", 0.2439, 0.7576, 0.6623], ["Si", 0.3354, 0.9674, 0.0117], ["O", 0.3426, 0.1139, 0.028], ["Si", 0.8971, 0.4354, 0.0617], ["Zr", 0.7733, 0.4512, 0.5754], ["Zr", 0.4209, 0.8042, 0.3141], ["O", 0.3692, 0.9728, 0.3497], ["O", 0.8442, 0.5694, 0.0428], ["O", 0.4058, 0.2941, 0.1404], ["O", 0.8827, 0.5335, 0.7261], ["Zr", 0.6966, 0.177, 0.7287], ["O", 0.8657, 0.8794, 0.2192], ["O", 0.6659, 0.169, 0.5242], ["Zr", 0.0897, 0.1456, 0.5016], ["O", 0.3905, 0.3605, 0.8277], ["O", 0.5815, 0.4157, 0.4626], ["O", 0.4247, 0.9424, 0.898], ["O", 0.8871, 0.1356, 0.1061], ["Si", 0.4221, 0.0119, 0.7642], ["O", 0.1359, 0.4952, 0.3699], ["O", 0.4278, 0.7331, 0.7498], ["O", 0.3716, 0.1462, 0.7775], ["O", 0.5759, 0.1455, 0.0954], ["O", 0.5315, 0.2646, 0.6641], ["O", 0.7957, 0.0976, 0.3399], ["O", 0.8027, 0.3264, 0.4121], ["Zr", 0.9852, 0.3817, 0.364], ["O", 0.997, 0.1003, 0.6343], ["O", 0.7125, 0.6043, 0.3947], ["O", 0.1418, 0.4603, 0.729], ["O", 0.6621, 0.5724, 0.6376], ["O", 0.6443, 0.7935, 0.6915]]}, "run_times": ["r²SCAN and HSE06 on the channel's crystal in our DFT code (8 atoms): 40 s on 16 vCPUs (AMD EPYC).", "melt, quench and vibrations of the glass with PET-MAD, 6 runs (102 atoms): 1,764 to 1,959 s each on 4 vCPUs (AMD EPYC).", "r²SCAN relaxation of the glass in our DFT code, 6 runs (102 atoms): 129 to 312 s each on 16 vCPUs (AMD EPYC, Intel Xeon).", "levels of the glass in our DFT code, once with HSE06 and twice with dielectric-dependent PBE0, 6 runs (102 atoms): 191 to 314 s each on 16 vCPUs (AMD EPYC, Intel Xeon).", "melt and quench of the insulator on the channel with PET-MAD, 10 runs (224 atoms): 493 to 1,827 s each on 16 vCPUs (AMD EPYC, Intel Xeon).", "r²SCAN relaxation of the stack in our DFT code, 10 runs (224 atoms): 147 to 304 s each on 16 vCPUs (AMD EPYC, Intel Xeon)."]}